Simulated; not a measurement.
{"formula": "Cu5O2(SeO3)2Cl2", "space_group": "P2_1/c", "property": "band gap", "method": {"name": "HSE06, without phonons or spin–orbit coupling", "program": "dft", "known_error": "In our tests on nine magnetic oxides of copper, HSE06's gap was always wider than the measured one, by 1.4 eV on average."}, "notes": ["Whether the gap is direct is judged in the zone of the magnetic cell, which is twice as large as the crystal's primitive cell and folds its bands.", "Excitations within a partly filled d shell can absorb light far below this gap.", "The remaining notes are on the crystal's structure and ground state.", "r²SCAN can choose the wrong magnetic order, or give one to a crystal that really has none."], "structure": {"cell": {"a": 6.054, "b": 13.732, "c": 5.609, "beta": 95.55}, "sites": [["Cu", "2a", 0, 0, 0], ["Cu", "4e", 0.0714, 0.1883, 0.4512], ["Cu", "4e", 0.2401, 0.5035, 0.0099], ["Se", "4e", 0.4376, 0.1346, 0.101], ["Cl", "4e", 0.1682, 0.6746, 0.7655], ["O", "4e", 0.0045, 0.5609, 0.1803], ["O", "4e", 0.2514, 0.2214, 0.186], ["O", "4e", 0.275, 0.0576, 0.9272], ["O", "4e", 0.4742, 0.0722, 0.3685]], "relaxed_in": "r²SCAN", "starting_structure": "a measured one from the Crystallography Open Database"}, "values": {"band_gap_eV": 2.98, "gap_type": "direct", "least_direct_gap_eV": 2.98, "sizes_of_the_largest_moments_within_atomic_spheres_μB": {"Cu": 0.73, "O": 0.2}}, "ground_state": {"method": "r²SCAN", "program": "dft", "energy_above_hull_meV_per_atom": 0, "band_gap_eV": 0.87, "magnetic_order": "antiferromagnetic"}, "run_times": {"this_property": ["HSE06 single point with band energies (68 atoms, 6 k-points, bands at 2 k-points, spin-polarised): 72 s on 32 vCPUs (AMD EPYC)."]}}